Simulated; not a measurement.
{"property": "how strain changes a point defect's energies", "host": "fluorite-type NiSi2", "formula": "NiSi2", "defect": "Co on a site of Ni", "symbol": "Co_Ni", "method": "Plane-wave PAW DFT, in a supercell of 96 sites with 6×6×6 k-points, Methfessel–Paxton smearing of 0.2 eV and the defect's own symmetry, at 0 K and without vibrations, dispersion or spin–orbit coupling. It started on that site and was rattled and relaxed, and no other site was searched. PBEsol relaxed the atoms to 0.005 eV/Å without strain, and to 0.01 at each strain of the series. r²SCAN and RPBE each moved the atoms again, without strain. Each method has its own lattice and elastic constants, and its cutoff's middle is 390 eV in PBEsol, 570 eV in r²SCAN and 390 eV in RPBE. Each relaxed cell was searched for lower electronic states of that symmetry. A strained one starts from the unstrained structure and magnetic order, so another form may come lower under strain. Dipoles come from the stress less the perfect supercell's, averaged over the defect's own symmetry.", "known_error": "On about 4×4×4 k-points the main method (PBEsol, or RPBE in Fe, Co and Ni) missed 63 measured volumes of solutes and vacancies in elemental metals by just over 25% of their mean size on average, with every clear sign right, which narrowly fails a mark that was set beforehand. It was worst in iron and for both vacancies that were checked, whose contractions came out about twice the measured ones. No compound was checked. The series' departures from straight lines depend on the k-mesh, and are unsure.", "definitions": "Strain and stress are positive in tension. The conventional cell's a lies along x and its b in the plane of x and y, and tensors are listed as xx, yy, zz, yz, xz and xy. The elastic dipole is minus the formation energy's slope in the strain, with the atoms' chemical potentials fixed. The relaxation volume is that energy's slope in the pressure, where 1 Å³ is 6.24 meV/GPa. It's the crystal's change of volume at a fixed number of sites. An atom's listed neighbours are only its nearest, and may leave out bonds that are over about a tenth longer. Under biaxial strain the crystal is a film on the named plane with a free face, and under uniaxial stress a bar along the named direction with free sides, both by linear elasticity.", "notes": [], "host_crystal": {"space_group": "Fm-3m", "a_b_c_Å": {"PBEsol": [5.39, 5.39, 5.39], "r²SCAN": [5.386, 5.386, 5.386], "RPBE": [5.479, 5.479, 5.479]}, "volume_per_atom_Å3": {"PBEsol": 13.05, "r²SCAN": 13.02, "RPBE": 13.7}, "bulk_modulus_GPa": {"PBEsol": 160, "r²SCAN": 162, "RPBE": 138}, "elastic_constants_in_PBEsol_GPa": {"C11": 198, "C12": 141, "C44": 81}}, "structure_in_PBEsol": {"point_group_within_0.04_Å": "m-3m", "in_words": "One Co has 8 Si at 2.31 Å, and lies on a site of Ni, which in the perfect crystal has 8 neighbours at a mean 2.33 Å.", "nearest_atoms_Å": ["Co 0.00 0.00 0.00", "Si 1.33 1.33 1.33", "Si -1.33 1.33 -1.33", "Si -1.33 -1.33 1.33", "Si -1.33 -1.33 -1.33", "Si 1.33 1.33 -1.33", "Si 1.33 -1.33 1.33", "Si 1.33 -1.33 -1.33", "Si -1.33 1.33 1.33"]}, "Bader_charges_and_volumes_in_PBEsol": "Co -1.02 e and 13.2 Å³; the perfect host's Ni -0.98 e and 13.4 Å³; the perfect host's Si +0.49 e and 12.9 Å³", "elastic_dipole_eV": {"PBEsol": [-3.1, -3.1, -3.1, 0.0, 0.0, 0.0], "r²SCAN": [-3.5, -3.5, -3.5, 0.0, 0.0, 0.0], "RPBE": [-3.0, -3.0, -3.0, 0.0, 0.0, 0.0]}, "relaxation_volume_Å3": {"PBEsol": -3.1, "r²SCAN": -3.5, "RPBE": -3.5}, "slopes_of_the_formation_energy": {"meV_per_%_of_biaxial_strain": {"(0 0 1)": {"PBEsol": 18, "r²SCAN": 21, "RPBE": 17}}, "meV_per_%_of_strain_under_uniaxial_stress": {"[1 0 0]": {"PBEsol": 5, "r²SCAN": 6, "RPBE": 5}}}, "agreement_of_the_methods": "Each of the defect's volumes and slopes has 3 methods. Of the 2 that aren't close to zero, they agree on every sign, and their range is a median 14% of the largest size.", "series_in_PBEsol": {"hydrostatic_pressure": {"volume_change_%": [-1.5, 0.0, 1.5], "pressure_GPa": [2.49, 0.0, -2.32], "defect": {"change_in_formation_energy_meV": [-48, 0, 47], "mean_distance_from_Co_to_its_8_nearest_Si_Å": [2.298, 2.309, 2.321]}}, "biaxial_strain_on_(0 0 1)": {"strain_%": [-2.0, -1.0, 0.0, 1.0, 2.0], "stress_GPa": [-3.0, -1.44, 0.0, 1.37, 2.76], "volume_change_per_unit_strain": 0.57, "defect": {"change_in_formation_energy_meV": [-31, -15, 0, 22, 47], "mean_distance_from_Co_to_its_8_nearest_Si_Å": [2.301, 2.305, 2.309, 2.314, 2.318]}}, "uniaxial_stress_along_[1 0 0]": {"strain_%": [-1.0, 0.0, 1.0], "stress_GPa": [-0.8, 0.0, 0.81], "volume_change_per_unit_strain": 0.17, "defect": {"change_in_formation_energy_meV": [-4, 0, 7], "mean_distance_from_Co_to_its_8_nearest_Si_Å": [2.308, 2.309, 2.311]}}}, "run_times": ["PBEsol relaxation, in the DFT code (96 atoms): 29 s on 32 vCPUs (AMD EPYC).", "PBEsol relaxation and search for lower states of the perfect supercell, in the DFT code (96 atoms): 55 s on 16 vCPUs (AMD EPYC).", "PBEsol relaxation and search for lower states, in the DFT code (96 atoms): 77 s on 32 vCPUs (AMD EPYC).", "PBEsol relaxations and searches for lower states under strain of the perfect supercell, in the DFT code, 3 runs (96 atoms): 97 to 246 s each on 16 vCPUs (AMD EPYC).", "PBEsol relaxations and searches for lower states under strain, in the DFT code, 3 runs (96 atoms): 148 to 504 s each on 32 vCPUs (AMD EPYC).", "r²SCAN relaxation and search for lower states of the perfect supercell, in the DFT code (96 atoms): 91 s on 16 vCPUs (AMD EPYC).", "r²SCAN relaxation and search for lower states, in the DFT code (96 atoms): 103 s on 32 vCPUs (AMD EPYC).", "RPBE relaxation and search for lower states of the perfect supercell, in the DFT code (96 atoms): 55 s on 16 vCPUs (AMD EPYC).", "RPBE relaxation and search for lower states, in the DFT code (96 atoms): 72 s on 32 vCPUs (Intel Xeon)."]}